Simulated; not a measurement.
{"material": "amorphous SiO₂/largely crystalline HfO₂ with an oxide layer of 75% Rb and 25% Ge", "family": "dipole layers between amorphous silica and largely crystalline hafnia", "design": {"dopant": "Rb", "codopant": "Ge", "share": 25}, "added_cations_1e14_per_cm2": {"Ge": 1.81, "Rb": 5.44}, "method": "Learned potentials made this structure. NEP89 quenched the two films, and PET-MAD relaxed them, and then, with every mass set to 25 u, melted the middle of the stack at 5000 K, held it at 3200 K for 4.5 ps, cooled it to 1400 K in 9 ps and then to 100 K, and relaxed it. r²SCAN at 500 eV (PAW, Γ point, dipole correction) then relaxed it for up to 12 steps, towards 0.12 eV/Å. Atoms tagged 0 stayed where the potentials put them, and those tagged 2 moved as one body. The undoped stacks' and crystalline oxides' values were calculated beforehand in the DFT code, with the same PAW files. A threshold shift is the vacuum step of a blank, which is the same stack with a layer of HfO₂, less this stack's.", "check_against_measurements": "This method missed its check: for six elements, differences between mean shifts were 0.32 V off, where 0.25 was allowed and predicting no change gives 0.44. That supports a large change's direction, and not its size. The other quantities are unchecked. No measured shift was compared for Ge. No measured shift was compared for Rb.", "limits": "There is no silicon channel, gate metal or fixed charge, and the layer was put at the interface by hand. The potentials have no explicit long-range electrostatics. PET-MAD's energies favour large dipoles more than r²SCAN's do, so it probably exaggerates differences between layers. The slab's free faces can set its gap. The melt's height is fixed by an assumed volume for each oxide, which the added thickness mostly repeats.", "note": "This is one small glass. Its step scatters from glass to glass by 0.6 to 1.2 V, depending on the layer, so only the mean of many is a prediction. A state's shares are as the DFT code divides it among the atoms, and another division would give other shares.", "zero_of_the_shifts": "The blank only adds HfO₂ to HfO₂, which should shift nothing, yet its vacuum step lies 0.26 ± 0.05 V from that of the stack with no layer, for an unknown cause. So the zero of these shifts is unsure by about that much, and those from the blank were mostly more negative than the measured ones.", "threshold_shift_of_all_cells_V": {"mean": -1.638, "standard_error": 0.102, "cells": 123, "mean_from_the_stack_with_no_layer": -1.373}, "r2SCAN": {"vacuum_step_hafnia_less_silica_eV": 0.106, "slab_gap_eV": 3.53, "highest_filled_state_shares": {"Si": 0.04, "O": 0.92, "Hf": 0.01, "Rb": 0.03, "Ge": 0.0}, "lowest_empty_state_shares": {"Si": 0.28, "O": 0.65, "Hf": 0.01, "Rb": 0.04, "Ge": 0.01}, "threshold_shift_V": -1.972, "largest_force_left_eV_per_angstrom": 0.101, "dopants": {"Ge": {"effective_coordination_number": 4.28, "oxygen_bond_angstrom": 1.791, "share_of_its_oxygens_on_Si": 0.22, "share_of_its_oxygens_on_Hf": 0.89}, "Rb": {"effective_coordination_number": 6.53, "oxygen_bond_angstrom": 2.969, "share_of_its_oxygens_on_Si": 0.72, "share_of_its_oxygens_on_Hf": 0.47}}, "Si_O_Si_bridges": 42, "oxygens_on_one_Si": 12, "O_O_bonds": 0}, "structure_from_the_learned_potentials": {"cell_angstrom": [10.5, 10.5, 29.0], "elements": "Si O O O O Si O Si O O O O O O O O Si O O O O Si Si O Si Si Si Si O O O O O O O O O Si O O O Si Si O O O Si O Si Si Si Si O O Si O O O O O O O Si Si O O Si Si O Si O O O O O O O Hf O O O O O O Hf Hf Hf Hf Hf Hf Hf O O Hf Hf Hf Hf Hf Hf Hf Hf Hf Hf O O O O O Hf O O O Hf O O Hf O O O O O O O O O O O O O Hf O O Hf O O O O O Hf O O O O O Rb Rb O Rb O O Rb Ge Rb O O O Ge O Rb", "tags": "000001100110010111111111100010001000000110111110011101001001010011111110221112121112121112222121111112212212211121221112221222122211222211122112111111111111111", "positions_angstrom": [[9.438, 1.567, 7.147], [3.667, 6.087, 7.307], [10.252, 8.343, 5.527], [7.912, 2.169, 7.3], [0.241, 3.894, 8.428], [10.388, 9.275, 11.822], [1.692, 8.423, 15.497], [0.986, 3.529, 7.055], [6.335, 0.138, 7.062], [6.758, 5.496, 11.117], [7.333, 7.203, 19.066], [3.45, 8.221, 8.83], [4.907, 9.695, 5.17], [1.251, 2.115, 10.517], [9.073, 8.654, 8.026], [9.228, 4.238, 14.11], [8.094, 3.193, 13.707], [5.445, 3.14, 10.654], [0.996, 5.633, 10.391], [4.704, 6.428, 14.309], [0.281, 8.418, 13.152], [6.196, 6.908, 10.6], [8.167, 0.846, 11.99], [8.899, 9.886, 12.269], [10.319, 5.049, 9.569], [6.342, 1.71, 7.417], [2.511, 9.424, 8.24], [1.383, 8.343, 5.73], [1.162, 10.311, 11.688], [2.467, 2.821, 7.178], [5.47, 8.047, 7.11], [5.261, 2.635, 6.601], [8.418, 1.58, 13.459], [9.355, 0.16, 6.367], [1.267, 4.969, 6.381], [10.402, 2.577, 6.291], [9.43, 6.233, 8.767], [3.481, 10.419, 5.582], [10.253, 1.352, 8.541], [1.949, 10.362, 9.359], [5.328, 6.486, 9.282], [2.72, 5.62, 6.06], [4.51, 7.714, 13.305], [9.576, 3.765, 10.367], [5.759, 1.479, 8.94], [6.822, 3.382, 14.72], [2.119, 0.721, 10.704], [7.583, 8.795, 5.782], [6.082, 9.27, 6.246], [5.382, 1.523, 10.51], [2.133, 2.538, 15.353], [9.029, 7.73, 9.362], [2.229, 6.995, 5.296], [9.116, 1.38, 10.811], [9.071, 9.065, 6.438], [2.196, 9.582, 5.012], [0.761, 6.34, 17.23], [1.453, 8.596, 7.336], [3.56, 4.339, 5.394], [7.525, 7.734, 10.096], [3.37, 10.364, 7.222], [10.049, 8.386, 10.483], [4.518, 7.212, 8.119], [3.714, 2.834, 6.081], [6.57, 0.836, 11.46], [5.005, 4.31, 12.784], [1.46, 7.657, 14.043], [6.159, 4.124, 11.716], [5.278, 8.911, 13.954], [10.169, 2.268, 9.954], [3.777, 1.048, 10.848], [3.457, 1.497, 5.151], [0.282, 9.8, 21.962], [3.786, 2.026, 22.17], [9.401, 5.962, 19.452], [1.935, 8.519, 20.373], [3.166, 8.328, 17.931], [7.285, 0.554, 23.551], [5.353, 5.716, 19.77], [7.281, 9.799, 21.964], [5.141, 0.068, 18.832], [3.793, 2.986, 18.491], [1.996, 3.262, 20.393], [5.533, 6.96, 23.982], [7.268, 5.374, 19.924], [3.784, 0.552, 23.549], [9.027, 2.52, 18.695], [7.207, 9.495, 19.526], [4.987, 4.543, 14.759], [2.033, 8.391, 22.446], [9.034, 3.144, 22.466], [9.032, 4.518, 23.935], [2.035, 1.704, 23.986], [10.239, 5.117, 15.748], [5.534, 8.39, 22.446], [0.442, 9.809, 19.836], [3.708, 9.312, 19.68], [5.692, 1.979, 18.82], [9.066, 7.463, 18.02], [1.907, 2.101, 18.601], [3.814, 4.521, 19.896], [7.283, 5.81, 23.561], [3.783, 5.811, 23.56], [5.495, 8.589, 20.341], [9.033, 6.959, 23.981], [5.532, 9.765, 23.913], [7.975, 9.184, 17.726], [2.031, 4.518, 23.935], [5.534, 3.142, 22.467], [0.333, 8.778, 18.025], [7.579, 1.097, 19.266], [3.56, 3.373, 15.274], [0.283, 5.81, 23.559], [2.842, 7.744, 13.168], [3.781, 4.55, 21.981], [0.284, 0.554, 23.549], [5.45, 3.14, 20.438], [10.433, 1.053, 18.913], [1.041, 3.695, 15.64], [0.282, 4.552, 21.98], [5.533, 4.518, 23.935], [7.284, 4.552, 21.98], [6.016, 5.045, 16.432], [0.284, 2.029, 22.171], [9.036, 9.763, 23.914], [2.032, 6.96, 23.98], [2.343, 0.365, 19.515], [3.784, 7.274, 22.164], [0.282, 7.273, 22.163], [9.034, 8.389, 22.446], [7.213, 3.835, 18.575], [9.122, 3.484, 20.378], [2.035, 3.142, 22.466], [9.034, 1.702, 23.988], [7.283, 7.273, 22.163], [7.285, 2.028, 22.172], [0.388, 3.538, 18.375], [8.831, 3.405, 16.711], [0.525, 4.857, 19.887], [5.536, 1.703, 23.988], [2.034, 9.765, 23.915], [2.251, 5.734, 19.61], [9.104, 8.918, 20.22], [3.779, 9.799, 21.961], [5.639, 7.728, 16.717], [4.546, 0.572, 15.161], [5.222, 7.481, 11.76], [7.945, 7.392, 13.693], [1.887, 1.679, 14.062], [8.758, 6.465, 16.353], [10.303, 0.244, 15.391], [1.649, 7.849, 17.208], [1.257, 4.085, 12.662], [2.124, 1.586, 16.702], [6.178, 2.176, 16.91], [7.504, 3.449, 12.229], [7.072, 3.674, 16.667], [0.778, 6.235, 14.38], [3.219, 4.412, 9.705]]}, "structure_after_r2SCAN": {"cell_angstrom": [10.5, 10.5, 29.0], "elements": "Si O O O O Si O Si O O O O O O O O Si O O O O Si Si O Si Si Si Si O O O O O O O O O Si O O O Si Si O O O Si O Si Si Si Si O O Si O O O O O O O Si Si O O Si Si O Si O O O O O O O Hf O O O O O O Hf Hf Hf Hf Hf Hf Hf O O Hf Hf Hf Hf Hf Hf Hf Hf Hf Hf O O O O O Hf O O O Hf O O Hf O O O O O O O O O O O O O Hf O O Hf O O O O O Hf O O O O O Rb Rb O Rb O O Rb Ge Rb O O O Ge O Rb", "tags": "000001100110010111111111100010001000000110111110011101001001010011111110221112121112121112222121111112212212211121221112221222122211222211122112111111111111111", "positions_angstrom": [[9.438, 1.567, 7.147], [3.667, 6.087, 7.307], [10.252, 8.343, 5.527], [7.912, 2.169, 7.3], [0.241, 3.894, 8.428], [10.422, 9.239, 11.822], [1.766, 8.394, 15.464], [0.986, 3.529, 7.055], [6.335, 0.138, 7.062], [6.844, 5.416, 10.961], [7.47, 7.121, 19.077], [3.45, 8.221, 8.83], [4.907, 9.695, 5.17], [1.27, 2.1, 10.512], [9.073, 8.654, 8.026], [9.348, 4.198, 14.062], [8.19, 3.178, 13.68], [5.449, 3.094, 10.718], [1.006, 5.64, 10.374], [4.713, 6.422, 14.39], [0.335, 8.378, 13.139], [6.244, 6.859, 10.586], [8.198, 0.808, 11.985], [8.933, 9.851, 12.261], [10.321, 5.045, 9.569], [6.342, 1.71, 7.417], [2.511, 9.424, 8.24], [1.383, 8.343, 5.73], [1.178, 10.289, 11.683], [2.467, 2.821, 7.178], [5.47, 8.047, 7.11], [5.261, 2.635, 6.601], [8.462, 1.548, 13.444], [9.355, 0.16, 6.367], [1.267, 4.969, 6.381], [10.402, 2.577, 6.291], [9.43, 6.233, 8.767], [3.481, 10.419, 5.582], [10.253, 1.352, 8.541], [1.954, 10.366, 9.353], [5.335, 6.495, 9.275], [2.72, 5.62, 6.06], [4.567, 7.669, 13.326], [9.598, 3.752, 10.366], [5.77, 1.497, 8.942], [6.933, 3.397, 14.697], [2.134, 0.704, 10.714], [7.583, 8.795, 5.782], [6.082, 9.27, 6.246], [5.4, 1.489, 10.521], [2.272, 2.471, 15.291], [9.044, 7.728, 9.363], [2.229, 6.995, 5.296], [9.133, 1.352, 10.799], [9.071, 9.065, 6.438], [2.196, 9.582, 5.012], [0.98, 6.231, 17.161], [1.453, 8.596, 7.336], [3.56, 4.339, 5.394], [7.544, 7.734, 10.088], [3.37, 10.364, 7.222], [10.078, 8.369, 10.472], [4.518, 7.212, 8.119], [3.714, 2.834, 6.081], [6.603, 0.79, 11.445], [5.166, 4.408, 12.797], [1.528, 7.619, 14.02], [6.253, 4.105, 11.692], [5.368, 8.876, 13.919], [10.185, 2.252, 9.965], [3.798, 1.007, 10.838], [3.457, 1.497, 5.151], [0.43, 9.721, 21.936], [3.935, 1.947, 22.144], [9.553, 5.874, 19.424], [2.083, 8.452, 20.344], [3.291, 8.288, 17.881], [7.433, 0.475, 23.524], [5.493, 5.628, 19.739], [7.429, 9.72, 21.937], [5.277, 0.008, 18.787], [3.938, 2.903, 18.454], [2.134, 3.166, 20.355], [5.681, 6.881, 23.955], [7.403, 5.294, 19.917], [3.933, 0.473, 23.523], [9.178, 2.445, 18.66], [7.345, 9.454, 19.521], [5.089, 4.535, 14.781], [2.182, 8.312, 22.42], [9.182, 3.065, 22.44], [9.18, 4.439, 23.909], [2.183, 1.625, 23.96], [10.375, 5.046, 15.758], [5.682, 8.311, 22.42], [0.592, 9.739, 19.815], [3.849, 9.252, 19.66], [5.835, 1.909, 18.776], [9.186, 7.403, 18.041], [2.044, 2.026, 18.562], [3.96, 4.432, 19.871], [7.431, 5.731, 23.534], [3.931, 5.732, 23.534], [5.634, 8.537, 20.308], [9.181, 6.88, 23.955], [5.68, 9.686, 23.887], [8.096, 9.106, 17.713], [2.18, 4.439, 23.909], [5.683, 3.063, 22.441], [0.47, 8.679, 18.013], [7.721, 1.034, 19.246], [3.7, 3.303, 15.246], [0.431, 5.731, 23.533], [2.905, 7.715, 13.133], [3.93, 4.471, 21.955], [0.432, 0.475, 23.523], [5.605, 3.052, 20.406], [10.58, 0.975, 18.866], [1.166, 3.62, 15.539], [0.431, 4.473, 21.953], [5.681, 4.44, 23.908], [7.432, 4.473, 21.954], [6.132, 4.993, 16.445], [0.432, 1.95, 22.144], [9.184, 9.684, 23.888], [2.18, 6.881, 23.953], [2.479, 0.294, 19.482], [3.932, 7.195, 22.138], [0.431, 7.194, 22.136], [9.182, 8.31, 22.42], [7.368, 3.767, 18.547], [9.286, 3.382, 20.345], [2.184, 3.064, 22.44], [9.183, 1.623, 23.962], [7.431, 7.194, 22.137], [7.434, 1.949, 22.146], [0.533, 3.472, 18.318], [8.978, 3.368, 16.666], [0.67, 4.762, 19.866], [5.685, 1.624, 23.962], [2.183, 9.686, 23.888], [2.394, 5.635, 19.591], [9.254, 8.841, 20.183], [3.927, 9.72, 21.935], [5.754, 7.652, 16.785], [4.66, 0.462, 15.281], [5.298, 7.356, 11.798], [7.994, 7.432, 13.828], [2.051, 1.619, 13.986], [8.901, 6.401, 16.367], [10.406, 0.236, 15.408], [1.782, 7.783, 17.164], [1.336, 4.066, 12.655], [2.24, 1.533, 16.646], [6.365, 2.104, 16.87], [7.595, 3.423, 12.197], [7.215, 3.632, 16.648], [0.872, 6.188, 14.347], [3.24, 4.429, 9.762]]}, "run_times": ["melt and quench of 2 cells with the learned potential PET-MAD, 64 runs (159 atoms): 2,054 to 6,371 s each on 4 vCPUs (AMD EPYC, Intel Xeon).", "r²SCAN relaxation, 125 runs (159 atoms): 105 to 773 s each on 16 vCPUs (AMD EPYC, Intel Xeon).", "HSE06 single point, 4 runs (159 atoms): 440 to 1,208 s each on 16 vCPUs (AMD EPYC, Intel Xeon)."]}